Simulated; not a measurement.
{"material": "amorphous Al₆₇Hf₂₇La₆ oxide", "family": "amorphous high-κ oxides", "design": {"base": "Al", "second": "Hf", "second_percent": 27, "third": "La", "third_percent": 6, "fourth": null, "fourth_percent": 0, "nitrogen": 0}, "nominal_atomic_percent": {"Al": 25.43, "Hf": 10.25, "La": 2.28, "O": 62.05}, "method": "The learned potential PET-MAD-S 1.6 cooled 6 melts of about 101 atoms (starting temperature 3900 to 4400 K) at 86 to 96 K/ps, with its pressure corrected to DFT's, to 45% of their starting temperature, and then to 300 K in a few ps. r²SCAN+rVV10 then relaxed each glass's atoms and volume at 0 K. Springs kept the hot anions from pairing. So fast a quench leaves more disorder than a real glass has, and the composition may really crystallise or unmix. VASP then calculated the cells in r²SCAN+rVV10 at one k-point, without spin. A cell counts as relaxed if no force is over 0.15 eV/Å. A learned potential proposes how the ions follow a strain or a field, and directions in which it slides are pinned. That can leave one cell's modulus a fifth too high. The moduli are Voigt's averages, an upper bound. Neighbours are counted within 1.32 times the cation's usual distance to its three nearest anions, and their means are over the cations. The mean bond length averages each kind of bond's median. The formation energy is from the elements' crystals and molecules, whose runs had their own cutoff and k-meshes, with no correction. The electrons' responses are plain r²SCAN's. The spectrum is of independent electrons on a finer mesh, with the empty bands raised by HSE06's shift. Tauc's line is fitted where α is 30,000 to 200,000 per cm, and no gap is given where it ends well below the cells' lowest transitions. The index is at 633 nm, from ε∞ in a finite field, with that spectrum's dispersion.", "check_against_measurements": {"summary": "Against measurements on dense films and bulk glasses of oxides and oxynitrides, this method's mean error, and its root-mean-square error in a change, were: density 1% low and 5% (45 cases); Young's modulus 18% low and 21% (29 cases); index 1% high and 3% (34 cases); dielectric constant κ 3% low and 37% (76 cases); Tauc gap 13% low and 23% (31 cases, and 1 with no value). Over amorphous materials of all sorts, they were 1% high and 2% for 50 bond lengths, and 1% high and 13% for 53 coordination numbers. No formation energy or thermal conductivity was compared.", "properties": {"density": {"bar": "met", "least_change_taken_as_resolved": "12%"}, "Young's modulus": {"bar": "missed, with an error in a change of 21% (23% among films), against a bar of 11% and 64% for predicting no change", "least_change_taken_as_resolved": "26%"}, "refractive index": {"bar": "missed, with an error in a change of 4.1% among films, against a bar of 3.5% and 19% for predicting no change", "least_change_taken_as_resolved": "7%"}, "dielectric constant κ": {"bar": "missed, with an error in a change of 37% (45% among films), against a bar of 15% and 90% for predicting no change", "least_change_taken_as_resolved": "57%"}, "Tauc gap": {"bar": "missed, with an error in a change of 23%, against a bar of 9% and 39% for predicting no change", "least_change_taken_as_resolved": "26%"}, "mean bond length": {"bar": "missed, with an error in a change of 2.7% among films, against a bar of 2% and 22% for predicting no change", "least_change_taken_as_resolved": "4%"}, "mean coordination number": {"bar": "missed, with an error in a change of 13% (15% among films), against a bar of 10% and 69% for predicting no change", "least_change_taken_as_resolved": "17%"}}}, "density_g_per_cm3": {"mean": 5.454, "standard_error": 0.065, "cells": 6}, "youngs_modulus_gpa": {"mean": 140.026, "standard_error": 6.227, "cells": 6}, "refractive_index": {"mean": 1.832, "standard_error": 0.008, "cells": 4}, "static_dielectric_constant": {"mean": 12.574, "standard_error": 1.067, "cells": 4}, "tauc_gap_ev": {"mean": 6.017, "standard_error": 0.049, "cells": 4}, "mean_coordination": {"mean": 5.213, "standard_error": 0.037, "cells": 6}, "mean_bond_length_angstrom": {"mean": 1.961, "standard_error": 0.003, "cells": 6}, "formation_energy_ev_per_atom": {"mean": -3.399, "standard_error": 0.005, "cells": 6}, "reuss_lower_bound_on_youngs_modulus_gpa": 116.258, "neighbours": {"Al": {"O": {"number": 4.597, "median_distance_angstrom": 1.809}}, "Hf": {"O": {"number": 6.242, "median_distance_angstrom": 2.095}}, "La": {"O": {"number": 7.429, "median_distance_angstrom": 2.502}}, "O": {"Al": {"number": 1.883, "median_distance_angstrom": 1.809}, "Hf": {"number": 1.029, "median_distance_angstrom": 2.095}, "La": {"number": 0.277, "median_distance_angstrom": 2.502}}}, "spectrum": {"note": "Near and below the gap it includes the defect states that so fast a quench leaves.", "photon_energy_ev": [5.0, 5.5, 6.0, 6.5, 7.0, 7.5, 8.0, 8.5, 9.0], "epsilon_2": [0.0, 0.007, 0.044, 0.236, 0.818, 1.661, 2.512, 2.957, 3.125]}, "notes_on_the_results": {"remarks": ["HSE06's highest filled and lowest empty levels at Γ, which may be a defect's, lie 5.51, 5.10, 5.65, 5.80 eV apart in the cells. It puts the six levels on each side of the gap 1.19 eV further apart, on average, than r²SCAN does.", "Tauc's line is fitted to the cells' mean r²SCAN spectrum of independent electrons, raised by that much, where α is 30,000 to 200,000 cm⁻¹. α first reaches 10,000 cm⁻¹ at 6.15 eV and 100,000 cm⁻¹ at 6.90 eV.", "The cells' own indices are 1.843, 1.812, 1.829, 1.845, and those cells' mean density is 5.456 g/cm³."]}, "run_times": ["melt and quench on the learned potential PET-MAD-S 1.6 (with VASP's single points, to correct its pressure), 6 runs (100 to 103 atoms): 7,038 to 11,691 s each on 4 vCPUs (AMD EPYC).", "r²SCAN+rVV10 relaxation in VASP, 6 runs (100 to 103 atoms): 457 to 1,314 s each on 16 vCPUs (AMD EPYC, Intel Xeon).", "r²SCAN response to a field in VASP, 4 runs (100 to 103 atoms): 744 to 1,976 s each on 16 vCPUs (AMD EPYC, Intel Xeon).", "r²SCAN+rVV10 force constants in VASP, 4 runs (100 to 103 atoms): 544 to 917 s each on 16 vCPUs (AMD EPYC, Intel Xeon).", "r²SCAN+rVV10 elastic constants in VASP, 6 runs (100 to 103 atoms): 650 to 1,705 s each on 16 vCPUs (AMD EPYC, Intel Xeon).", "HSE06 levels in VASP, 4 runs (100 to 103 atoms): 253 to 308 s each on 16 vCPUs (AMD EPYC).", "r²SCAN optical spectrum in VASP, 4 runs (100 to 103 atoms): 536 to 695 s each on 16 vCPUs (AMD EPYC, Intel Xeon)."]}